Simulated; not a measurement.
{"formula": "Na4WO5", "space_group": "P-1", "property": "relaxed structure and formation energy", "method": {"name": "r²SCAN", "program": "dft", "known_error": "On oxides and halides in our tests, it missed measured formation enthalpies by 0.07 eV per atom and volumes by 1% on average. Its competing phases and elements may have used any of our builds. Put on one zero, their energies agreed within 0.13 meV per atom in nine of ten, but about one magnetic run in fifty ended in another state."}, "notes": ["A learned potential took the relaxation's first steps, and DFT finished it. No distortion of lower symmetry was looked for, except any that an order of spins or orbitals brings, so the crystal may be unstable against one.", "The values with spin–orbit coupling rest on a further run, with no atom moved. All the others leave it out.", "The hull is built from a list of measured and predicted phases of these elements, in the same method. Most of those were relaxed by a learned potential and then loosely by DFT, which in a few left the potential's cell as it was.", "In our tests the cohesive energies of 22 transition metals missed by 0.4 eV per atom on average, and a compound carries its elements' errors in proportion.", "A label such as Na1 counts that element's sites, in the structure's order.", "A crystal with this formula and space group has been made, but this one began from another, predicted structure, and needn't have the same arrangement of atoms.", "The formation energy is relative to bcc Na, bcc W and O₂ molecules.", "In a wide-gap oxide of Ti, V, Nb, Ta, Mo or W, the gap in r²SCAN is typically 0 to 15% below the measured edge of absorption, by our tests."], "structure": {"cell": {"a": 5.639, "b": 6.421, "c": 7.207, "alpha": 103.77, "beta": 98.83, "gamma": 106.12}, "sites": [["Na", "1a", 0, 0, 0], ["Na", "1c", 0, 0.5, 0], ["Na", "2i", 0.1789, 0.3928, 0.3865], ["Na", "2i", 0.1974, 0.8937, 0.3968], ["Na", "2i", 0.4072, 0.8024, 0.7975], ["W", "2i", 0.3986, 0.2954, 0.7885], ["O", "2i", 0.147, 0.0126, 0.7281], ["O", "2i", 0.1516, 0.4317, 0.7128], ["O", "2i", 0.3434, 0.3837, 0.0801], ["O", "2i", 0.3502, 0.8217, 0.1159], ["O", "2i", 0.4873, 0.2683, 0.55]], "relaxed_in": "r²SCAN", "before_relaxation": {"source": "a calculated one from the Alexandria database", "space_group": "P-1", "cell": {"a": 5.747, "b": 6.546, "c": 7.354, "alpha": 103.68, "beta": 98.84, "gamma": 106.12}, "sites": [["Na", "1a", 0, 0, 0], ["Na", "1c", 0, 0.5, 0], ["Na", "2i", 0.1834, 0.3955, 0.3909], ["Na", "2i", 0.1993, 0.8947, 0.3972], ["Na", "2i", 0.4045, 0.8025, 0.7981], ["W", "2i", 0.3961, 0.2951, 0.7923], ["O", "2i", 0.145, 0.0113, 0.729], ["O", "2i", 0.1511, 0.4315, 0.7132], ["O", "2i", 0.3436, 0.3823, 0.0777], ["O", "2i", 0.3508, 0.8223, 0.116], ["O", "2i", 0.487, 0.2695, 0.5531]]}}, "values": {"formation_energy_eV_per_atom": -2.171, "energy_above_hull_meV_per_atom": 0, "cohesive_energy_eV_per_atom": 4.82, "band_gap_eV": 3.92, "gap_is_direct": false, "least_direct_gap_eV": 3.95, "density_g_per_cm3": 4.99, "volume_Å3_per_atom": 11.83, "magnetic_order": "none", "formation_energy_with_spin_orbit_eV_per_atom": -2.166, "band_gap_with_spin_orbit_eV": 3.85, "least_direct_gap_with_spin_orbit_eV": 3.88, "dimensions_of_bonding": 3, "is_polar": false, "nearest_neighbours_Å": {"W–O": 1.85, "Na–O": 2.25}, "neighbours": {"Na1": "6 O (2 at 2.25, 2 at 2.55 and 2 at 2.67 Å, the nearest two 180° apart) [NaO₆ octahedron, uneven bonds, angles 73 to 107°]", "Na2 and Na4": "6 O at 2.30 to 2.41 Å [NaO₆ octahedron, angles 71 to 107°]", "Na3": "6 O at 2.34 to 2.59 Å [NaO₆ octahedron, uneven bonds, angles 70 to 99°]", "Na5": "6 O at 2.29 to 2.63 Å [NaO₆ octahedron, uneven bonds, angles 71 to 107°]", "W": "6 O at 1.85 to 2.14 Å [WO₆ octahedron, uneven bonds, angles 76 to 99°]", "O1, O2 and O5": "1 W at 1.85 to 1.92 Å and 5 Na at 2.25 to 2.63 Å", "O3": "2 W at 2.06 and 2.14 Å and 4 Na at 2.29 to 2.55 Å", "O4": "1 W at 1.89 Å and 5 Na (4 at 2.30 to 2.34 and 1 at 2.67 Å)"}, "shortest_distances_of_other_pairs_Å": {"Na–Na": 3.09, "Na–W": 3.14, "W–W": 3.31}, "lowest_mixture_of_other_formulas": [{"formula": "Na2WO4", "space_group": "Fd-3m", "share_of_atoms": 0.7, "formation_energy_eV_per_atom": -2.339, "structure_is_from": "the Materials Project"}, {"formula": "Na2O", "space_group": "Fm-3m", "share_of_atoms": 0.3, "formation_energy_eV_per_atom": -1.356, "structure_is_from": "the Materials Project"}], "energy_above_that_mixture_meV_per_atom": -127}, "notes_on_the_results": {"notes": ["Through its 6 O, each Na shares edges with 8 to 10 Na and 2 to 4 W, and corners with 2 to 6 Na (Na–O–Na 160 to 163°) and 0 to 4 W. Through its 6 O, W shares edges with 11 Na and 1 W, and corners with 6 Na.", "Another structure of this formula, one from the Materials Project in space group P-1 too, lies 4 meV per atom below the crystal, which counts as a tie, and has nearly the same volume.", "No moments survive from a start with parallel spins.", "The band gap is indirect, from the zone-boundary point k = (0.5, −0.5, 0.5) to a point near k = (−0.33, 0.06, 0.11). The least direct gap lies at a point near k = (−0.31, 0.03, 0.17). Here k is in the reciprocal axes of the conventional cell."]}, "run_times": {"relaxation_and_ground_state": ["The learned potential PET-MAD, first guess at the structure, which DFT may not use (20 atoms): 24 s on 4 vCPUs (AMD EPYC).", "r²SCAN single point, 2 runs (20 atoms): 6 s (48 k-points, spin-polarised) and 6 s (175 k-points) on 16 vCPUs (AMD EPYC).", "r²SCAN single point (20 atoms, 36 k-points): 16 s on 4 vCPUs (Intel Xeon).", "r²SCAN relaxation (20 atoms, 48 k-points, 6 steps): 5 s on 16 vCPUs (AMD EPYC).", "r²SCAN single point with band energies, 2 runs (20 atoms, 48 k-points): 12 s (bands at 39 k-points) and 16 s (bands at 162 k-points) on 16 vCPUs (Intel Xeon).", "r²SCAN+SOC single point with band energies (20 atoms, 36 k-points, bands at 17 k-points): 23 s on 16 vCPUs (Intel Xeon).", "Together these used 21 vCPU-minutes."]}}